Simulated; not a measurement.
{"formula": "Mg2Ir3Sn", "space_group": "Cmmm", "property": "electric field gradients and quadrupole couplings", "method": {"name": "r²SCAN", "program": "dft", "known_error": "These runs use's own PAW data, which differ from the ground state's."}, "notes": ["The gradients are for atoms at rest. Vzz is the tensor's principal value of largest size. A coupling is the size of eQVzz/h, for the isotope's tabulated quadrupole moment Q (Stone, IAEA, INDC(NDS)-0833, 2021). A site's number counts its element's sites in the structure's order.", "Spin–orbit coupling is left out, which can move the gradients at and beside Ir and Sn. In our tests it moved some heavy elements' by next to nothing, and Bi's in Bi₂Se₃ by over half."], "caution": "Some of these results are doubtful; see the notes after them.", "values": {"sites": {"Mg": {"Vzz_1e21_V_per_m2": -0.3, "asymmetry": 0.5, "isotope": "25Mg", "quadrupole_coupling_size_MHz": 1.47, "highest_NQR_line_MHz": 0.421}, "Ir1": {"Vzz_1e21_V_per_m2": 8.91, "asymmetry": 0.71, "Vzz_axis": "along c", "isotope": "191Ir", "quadrupole_coupling_size_MHz": 176, "highest_NQR_line_MHz": 95.0}, "Ir2": {"Vzz_1e21_V_per_m2": -2.6, "asymmetry": 0.14, "Vzz_axis": "along a", "isotope": "191Ir", "quadrupole_coupling_size_MHz": 51.3, "highest_NQR_line_MHz": 25.7}, "Sn": {"Vzz_1e21_V_per_m2": 5.35, "asymmetry": 0.59}}}, "structure": {"cell": {"a": 4.422, "b": 13.228, "c": 3.158}, "sites": [["Mg", "4i", 0, 0.3298, 0], ["Ir", "2c", 0.5, 0, 0.5], ["Ir", "4j", 0, 0.1654, 0.5], ["Sn", "2a", 0, 0, 0]], "relaxed_in": "r²SCAN", "starting_structure": "a calculated one from the Alexandria database"}, "ground_state": {"method": "r²SCAN", "program": "dft", "energy_above_hull_meV_per_atom": 35, "magnetic_order": "none"}, "notes_on_the_results": {"notes": ["By Löwdin's projections in the DFT code, Ir1's d orbitals hold 8.39 electrons, and dxy + dx²−y² − (dxz + dyz)/2 − dz² is +0.05, with z along the axis of Vzz; Ir2's d orbitals hold 8.47 electrons, and dxy + dx²−y² − (dxz + dyz)/2 − dz² is −0.09, with z along the axis of Vzz. These counts move charge from anions to cations, so they compare only between sites with like neighbours, and to about 0.03 electron. A positive imbalance makes Vzz more positive, but uneven p orbitals, which aren't counted, often outweigh it.", "The gradient at Ir1 and Ir2 is less sure than the known error says.", "At Mg and Sn, a coarser mesh of k-points may change the gradient by up to a quarter, or by 0.04 × 10²¹ V/m² where it is small.", "The remaining notes are on the crystal's structure and ground state.", "The crystal lies 35 meV per atom above another structure of this formula, one built by analogy with a form of Mg₂Rh₃Sn, in space group P-3m1."]}, "run_times": {"this_property": ["r²SCAN single point with electric field gradients (6 atoms, 4,160 k-points): 1.7 min on 4 vCPUs (Intel Xeon).", "r²SCAN single point with electric field gradients on a coarser k-mesh as a check (6 atoms, 1,950 k-points): 19 s on 4 vCPUs (Intel Xeon).", "r²SCAN single point (6 atoms, 972 k-points): 23 s on 4 vCPUs (AMD EPYC).", "Together these used 9.6 vCPU-minutes."]}}